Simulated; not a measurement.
{"material": "Sc3InC", "space_group": "Pm-3m (221)", "method": "Plane-wave PAW DFT in our DFT code, on a perfect, fully ordered crystal, which may really be disordered, or stable only at another pressure or temperature. The main method, r²SCAN, relaxed it at 0 K within its space group, and searched its primitive cell for a lower electronic or magnetic state. Its Fermi surface is in r²SCAN, PBEsol, LAK (the meta-GGA of Lebeda, Aschebrock and Kümmel), HSE06 and r²SCAN with spin–orbit coupling, all from that structure and any moments, with no further search. Spin–orbit coupling is left out unless it's named. The interpolated bands were cut into sheets at a row of energies, for a thermal mean at 295 K, and Chambers's formula was summed over the electrons' semiclassical orbits on them, without magnetic breakdown. Except in any section on phonons, the scattering isn't calculated. Every state is assumed to have either the same mean free path λ or the same relaxation time, whose size then cancels from the weak-field Hall coefficient.", "definitions": "The Hall tensor R is that of E = (R B) × J, and is negative for electrons. Its mean is a third of its trace. The Hall density is 1/|eR|, from that mean, and counts the carriers only for a single round pocket. ρλ is the resistivity times an equal path, and its mean is that of the mean conductivity. The Hall mobility is the size of the mean R over the mean resistivity, so in an anisotropic metal it mixes directions. It's left out where the anisotropy is extreme, or puts it above the mobility for every choice of axes. The ballistic conductance is per area of the named plane. x lies along a, y in the plane of a and b, and z at right angles to both.", "tests": "Our tests, as shares of a Hall tensor's largest component (or of 0.5e-10 m³/C, if that is more), for assumed scattering: in the main method, finer meshes and sheets moved about 4,000 metals' tensors at 0 K by a median 0.3%, about one in 100 by over 10%, and the worst by 56%. Our own sum over the triangles stands in for the orbits where the usual sheets failed, where ρλ differs over tenfold between directions, or where the tensors at 0 and 295 K lie very far apart. In PBEsol, VASP with BoltzTraP2 repeated 131 cells of up to 8 atoms within a median 2.5% for equal paths and 5% for equal times, though a tenth were over about 20% off, and the worst 73%. The finer settings moved the mean transverse magnetoresistance at 100 T nm by a median 0.3% of itself and up to 20%, where it's over 0.001%. HSE06's k-mesh is twice as coarse as the others', and neither it nor the phonons' meshes were tested.", "lab_check": "Our Hall coefficients missed their lab check, which was fixed beforehand for equal paths. In 15 nonmagnetic compounds at room temperature, two of them silicides and none an aluminide, the main method's differed from the measured ones by a median 59%, with one sign wrong, and 5 of 14 elements' signs were wrong too. For equal times the compounds' differed by 57%, with no sign wrong. With the phonons' own scattering they differed by 39%, with no sign wrong, in the 14 that gave a value. Most of the measurements are of films or were read off figures, and three doubtful ones were left out. Other studies of three of our worst misses, which we looked for only afterwards, differ from those used by up to tenfold and lie nearer to ours, so these figures may overstate our errors up to twofold.", "series": ["Crystals in Pm-3m with 1 C, 1 In and 3 X in the primitive cell: Hall coefficients", "Crystals in Pm-3m with 1 C, 3 Sc and 1 X in the primitive cell: Hall coefficients", "Crystals in Pm-3m with 1 In, 3 Sc and 1 X in the primitive cell: Hall coefficients"], "doubts": ["Some of these results are doubtful; see the notes after them."], "with_the_phonons'_scattering": {"method": "The linearised Boltzmann equation was solved at 295 K, at each functional's own 0 K lattice and without spin–orbit coupling, with harmonic phonons and their couplings from density-functional perturbation theory. It leaves out thermal expansion, anharmonicity, defects and all other scattering. The mean free path is ρλ over the resistivity, averaged over three axes.", "by_method": {"r²SCAN": {"Hall_coefficient_1e-10_m3_C": -69.6, "resistivity_uohm_cm": 27.4, "mean_free_path_nm": 83.5, "Hall_mobility_cm2_V_s": 250.0, "cell_lengths_A": [4.543, 4.543, 4.543]}}, "the_resistivity's_lab_check": "This method missed its lab check. At room temperature the main method differed from the measured phonon-limited resistivities of 10 compounds by a factor of 1.6 on average (7 too low). Studies of one compound can differ by 70%. It differed from 16 less certain values, most of which include defects' resistance, by a factor of 1.9 on average (15 too low)."}, "Hall_coefficient_at_295_K_for_assumed_scattering_1e-10_m3_C": {"r²SCAN": {"equal_mean_free_paths": -147.0, "equal_relaxation_times": -164.0}, "PBEsol": {"equal_mean_free_paths": -133.0, "equal_relaxation_times": -236.0}, "LAK": {"equal_mean_free_paths": -124.0, "equal_relaxation_times": -119.0}, "HSE06": {"equal_mean_free_paths": -164.0, "equal_relaxation_times": -131.0}, "r²SCAN with spin–orbit coupling": {"equal_mean_free_paths": -157.0, "equal_relaxation_times": -177.0}}, "its_mean_for_equal_paths": {"sign": "All 5 methods with a value have it negative, though they share that assumption.", "range_across_methods_1e-10_m3_C": 40.0, "as_percent_of_their_mean_size": 28.0}, "from_that_mean": {"r²SCAN": {"sign": "as of electrons", "Hall_density_1e22_per_cm3": 0.0425, "Hall_density_per_atom": 0.00797, "Hall_mobility_for_each_nm_of_path_cm2_V_s": 6.41}, "PBEsol": {"sign": "as of electrons", "Hall_density_1e22_per_cm3": 0.0469, "Hall_density_per_atom": 0.0088, "Hall_mobility_for_each_nm_of_path_cm2_V_s": 5.33}, "LAK": {"sign": "as of electrons", "Hall_density_1e22_per_cm3": 0.0503, "Hall_density_per_atom": 0.00942, "Hall_mobility_for_each_nm_of_path_cm2_V_s": 6.75}, "HSE06": {"sign": "as of electrons", "Hall_density_1e22_per_cm3": 0.0381, "Hall_density_per_atom": 0.00715, "Hall_mobility_for_each_nm_of_path_cm2_V_s": 7.45}, "r²SCAN with spin–orbit coupling": {"sign": "as of electrons", "Hall_density_1e22_per_cm3": 0.0398, "Hall_density_per_atom": 0.00747, "Hall_mobility_for_each_nm_of_path_cm2_V_s": 6.55}}, "by_band_in_r²SCAN_for_equal_paths": {"about": "The bands near the Fermi level, upwards in energy, but for those with next to no part. Two that a screw axis sticks together on a face of the zone count as one.", "bands": [{"percent_of_the_conductivity": 0.1, "part_of_the_mean_Hall_coefficient_1e-10_m3_C": 1.05}, {"percent_of_the_conductivity": 39.7, "part_of_the_mean_Hall_coefficient_1e-10_m3_C": 94.6}, {"percent_of_the_conductivity": 59.8, "part_of_the_mean_Hall_coefficient_1e-10_m3_C": -241.0}, {"percent_of_the_conductivity": 0.3, "part_of_the_mean_Hall_coefficient_1e-10_m3_C": -1.18}]}, "magnetoresistance": {"about": "The rise of the resistivity in a field, in % and to no finer than 0.001, for equal paths. It depends only on the field times the path. A mean is over fields and currents along x, y and z. These values have no lab check.", "transverse_mean": {"r²SCAN": {"100 T nm": 5.2, "1000 T nm": 190.0}, "PBEsol": {"100 T nm": 5.6, "1000 T nm": 180.0}, "LAK": {"100 T nm": 4.7, "1000 T nm": 180.0}, "HSE06": {"100 T nm": 5.0, "1000 T nm": 210.0}, "r²SCAN with spin–orbit coupling": {"100 T nm": 5.0, "1000 T nm": 190.0}}, "longitudinal_mean": {"r²SCAN": {"100 T nm": 1.3, "1000 T nm": 12.0}, "PBEsol": {"100 T nm": 1.3, "1000 T nm": 11.0}, "LAK": {"100 T nm": 1.1, "1000 T nm": 11.0}, "HSE06": {"100 T nm": 1.2, "1000 T nm": 10.0}, "r²SCAN with spin–orbit coupling": {"100 T nm": 1.5, "1000 T nm": 13.0}}}, "Fermi_surface": {"r²SCAN": {"rho_lambda_1e-16_ohm_m2": 229.0, "mean_speed_1e5_m_s": 2.54, "ballistic_conductance_1e15_S_m2": {"(001)": 0.0347, "(110)": 0.0314, "(111)": 0.0321}}, "PBEsol": {"rho_lambda_1e-16_ohm_m2": 249.0, "mean_speed_1e5_m_s": 2.02, "ballistic_conductance_1e15_S_m2": {"(001)": 0.0319, "(110)": 0.0288, "(111)": 0.0295}}, "LAK": {"rho_lambda_1e-16_ohm_m2": 184.0, "mean_speed_1e5_m_s": 2.88, "ballistic_conductance_1e15_S_m2": {"(001)": 0.0432, "(110)": 0.0391, "(111)": 0.04}}, "HSE06": {"rho_lambda_1e-16_ohm_m2": 220.0, "mean_speed_1e5_m_s": 3.36, "ballistic_conductance_1e15_S_m2": {"(001)": 0.0361, "(110)": 0.0328, "(111)": 0.0335}}, "r²SCAN with spin–orbit coupling": {"rho_lambda_1e-16_ohm_m2": 239.0, "mean_speed_1e5_m_s": 2.48, "ballistic_conductance_1e15_S_m2": {"(001)": 0.0329, "(110)": 0.0301, "(111)": 0.0309}}}, "at_0_K": {"Hall_coefficient_1e-10_m3_C": {"r²SCAN": {"equal_mean_free_paths": -235.0, "equal_relaxation_times": -248.0}, "PBEsol": {"equal_mean_free_paths": -296.0, "equal_relaxation_times": -456.0}, "LAK": {"equal_mean_free_paths": -167.0, "equal_relaxation_times": -156.0}, "HSE06": {"equal_mean_free_paths": -212.0, "equal_relaxation_times": -170.0}, "r²SCAN with spin–orbit coupling": {"equal_mean_free_paths": -257.0, "equal_relaxation_times": -277.0}}, "largest_change_of_a_component_with_finer_meshes_and_sheets_in_r²SCAN": {"equal_mean_free_paths": {"1e-10_m3_C": 0.54, "percent_of_the_largest_component": 0.2}, "equal_relaxation_times": {"1e-10_m3_C": 0.78, "percent_of_the_largest_component": 0.3}}}, "copper_calculated_likewise": {"Hall_coefficient_at_295_K_1e-10_m3_C": {"with_the_phonons'_scattering": {"r²SCAN": -0.399, "PBEsol": -0.389, "RPBE": -0.477}, "equal_mean_free_paths": {"r²SCAN": -0.357, "PBEsol": -0.358, "LAK": -0.35, "HSE06": -0.375}, "equal_relaxation_times": {"r²SCAN": -0.452, "PBEsol": -0.453, "LAK": -0.444, "HSE06": -0.472}}, "transverse_magnetoresistance_at_100_T_nm_percent": {"r²SCAN": 0.027, "PBEsol": 0.027, "LAK": 0.027, "HSE06": 0.028}}, "structure_in_r²SCAN": {"conventional_cell": {"lengths_A": [4.5429, 4.5429, 4.5429], "angles_deg": [90.0, 90.0, 90.0]}, "primitive_vectors_A": [[4.5429, 0.0, 0.0], [0.0, 4.5429, 0.0], [0.0, 0.0, 4.5429]], "fractional_sites": [["Sc", 0.0, 0.5, 0.5], ["Sc", 0.5, 0.0, 0.5], ["Sc", 0.5, 0.5, 0.0], ["In", 0.0, 0.0, 0.0], ["C", 0.5, 0.5, 0.5]]}, "notes_on_the_results": {"doubts": ["In r²SCAN, PBEsol, LAK, HSE06 and r²SCAN with spin–orbit coupling its Fermi surface is small, so a slight shift of its bands or slight doping could change these values greatly."]}, "run_times": ["r²SCAN relaxation of the crystal, with a search for lower electronic states, in our DFT code (5 atoms): 17 s on 32 vCPUs (AMD EPYC).", "r²SCAN Fermi sheets at 295 K, with their orbits in a magnetic field, in our DFT code (5 atoms): 70 s on 16 vCPUs (AMD EPYC 9755).", "r²SCAN Fermi sheets at 0 K, with their orbits in a magnetic field, in our DFT code, 2 runs (5 atoms): 6 to 13 s each on 16 vCPUs (AMD EPYC, Intel Xeon).", "PBEsol Fermi sheets at 295 K, with their orbits in a magnetic field, in our DFT code (5 atoms): 18 s on 16 vCPUs (AMD EPYC).", "PBEsol Fermi sheets at 0 K, with their orbits in a magnetic field, in our DFT code (5 atoms): 13 s on 16 vCPUs (Intel Xeon).", "LAK Fermi sheets at 295 K, with their orbits in a magnetic field, in our DFT code (5 atoms): 13 s on 16 vCPUs (AMD EPYC).", "LAK Fermi sheets at 0 K, with their orbits in a magnetic field, in our DFT code (5 atoms): 7 s on 16 vCPUs (AMD EPYC).", "HSE06 Fermi sheets at 295 K, with their orbits in a magnetic field, in our DFT code (5 atoms): 22 s on 16 vCPUs (AMD EPYC).", "HSE06 Fermi sheets at 0 K, with their orbits in a magnetic field, in our DFT code (5 atoms): 21 s on 16 vCPUs (Intel Xeon).", "r²SCAN with spin–orbit coupling Fermi sheets at 295 K, with their orbits in a magnetic field, in our DFT code (5 atoms): 106 s on 16 vCPUs (Intel Xeon).", "r²SCAN with spin–orbit coupling Fermi sheets at 0 K, with their orbits in a magnetic field, in our DFT code (5 atoms): 36 s on 16 vCPUs (Intel Xeon).", "r²SCAN phonons and their Hall coefficient, in our DFT code (5 atoms): 1,500 s on 32 vCPUs (AMD EPYC)."]}